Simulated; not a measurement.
{"formula": "LaRu2GeAs", "space_group": "I4mm", "property": "orbital make-up of the electronic states", "method": {"name": "r²SCAN, with Löwdin's projections of the states", "program": "our DFT code", "known_error": "In our tests on 61 crystals, our DFT code and VASP agreed within 0.05 eV on a centre and 1 point on a share nine times in ten, but another choice of orbitals often changes a share by 10 to 60% of itself, and typically moves a centre by 0.1 eV, or by 0.3 for an early metal's d and 0.7 for a metal's p."}, "notes": ["Our DFT code projects the states on free atoms' orbitals, made orthogonal by Löwdin's method, and our own script averages over energy, so counts and shares are approximate.", "A shell's centre is the mean energy of the middle 80% of its filled states, over all its element's atoms, and its marks are the means around their 10% and 90% points. Its count includes its share of the bonds, so a formally empty shell has one too.", "Energies are from the Fermi level, and states are counted down to −12 eV, or −17 for La 5d, Ge 4s, Ge 4p, As 4s and As 4p. A shell may have gaps between its marks, so its centre is a mean and needn't be a level. Weight in a distant band can pull a mark far out, and the centre too.", "Densities of states are of both spins, and are converged to about 5%, except beside narrow peaks and in dips. Those at the Fermi level are averaged over about 0.1 eV, so beside a steep edge they take in its tail.", "The rest of the states lies in shells that aren't named, such as most elements' outer s, or in no orbital, as between the atoms. Most metals' empty p shells aren't projected on, so their neighbours' counts and shares take in part of that weight.", "The d shell of La is wide enough to take in part of the neighbours' states, so its weight in the filled states and at the Fermi level can be too high.", "The f shell of La is empty in the free atom, so its count is mixed in from other states, and its weight in the filled states and at the Fermi level depends much on the projection."], "structure": {"cell": {"a": 4.259, "c": 10.324}, "sites": [["La", "2a", 0, 0, 0], ["Ru", "4b", 0, 0.5, 0.2472], ["Ge", "2a", 0, 0, 0.3626], ["As", "2a", 0, 0, 0.6337]], "relaxed_in": "r²SCAN", "starting_structure": "a calculated one from the Open Quantum Materials Database"}, "values": {"filled_shells": {"La 5d": {"electrons_per_atom": 2.0, "centre_eV": -2.83, "lower_mark_eV": null, "upper_mark_eV": -0.4}, "La 4f": {"electrons_per_atom": 0.2, "centre_eV": -1.96, "lower_mark_eV": -4.8, "upper_mark_eV": -0.3}, "Ru 4d": {"electrons_per_atom": 7.4, "centre_eV": -2.49, "lower_mark_eV": -4.9, "upper_mark_eV": -0.9}, "Ge 4s": {"electrons_per_atom": 1.3, "centre_eV": -9.34, "lower_mark_eV": -10.0, "upper_mark_eV": -5.5}, "Ge 4p": {"electrons_per_atom": 2.6, "centre_eV": -3.6, "lower_mark_eV": -5.6, "upper_mark_eV": -1.5}, "As 4s": {"electrons_per_atom": 1.5, "centre_eV": -12.19, "lower_mark_eV": -12.6, "upper_mark_eV": -8.4}, "As 4p": {"electrons_per_atom": 3.3, "centre_eV": -4.53, "lower_mark_eV": -5.9, "upper_mark_eV": -2.0}}, "states_at_the_fermi_level_per_eV_per_atom": 0.46, "mean_states_per_eV_per_atom_in_ranges_from_the_fermi_level": {"−1.5 to 0 eV": 0.71, "−0.3 to 0 eV": 0.42, "0 to 0.3 eV": 0.41, "0 to 1.5 eV": 0.63}, "shares_at_the_fermi_level_percent": {"Ru 4d": 42, "La 5d": 28, "As 4p": 7, "Ge 4p": 7, "La 4f": 4, "Ge 4s": 1, "As 4s": 1, "the rest": 9}, "states_at_the_fermi_level_per_eV_per_atom_of_its_element": {"La 5d": 0.65, "La 4f": 0.086, "Ru 4d": 0.49, "Ge 4s": 0.032, "Ge 4p": 0.17, "As 4s": 0.023, "As 4p": 0.17}}, "ground_state": {"method": "r²SCAN", "program": "our DFT code", "energy_above_hull_meV_per_atom": 15, "magnetic_order": "none"}, "notes_on_the_results": {"notes": ["Part of La 5d lies far down, among the s bands, which pull its lower mark down to −8.1 eV, so that isn't given as a value.", "Within 1.5 eV of the Fermi level the density of states, per eV and atom and averaged over about 0.1 eV, is highest (1.30) at +1.35 eV. Within 1.5 eV of the Fermi level it is lowest (0.35) at +0.40 eV."]}, "run_times": {"this_property": ["Our DFT code, r²SCAN single point with density of states (5 atoms, 9×9×9 k-mesh, 17×17×17 k-mesh for the density of states): 45 s on 4 vCPUs (AMD EPYC)."]}}